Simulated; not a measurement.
{"formula": "WO3", "space_group": "P4/ncc", "property": "dielectric response", "method": {"name": "r²SCAN perturbation theory, at 0 K", "program": "dft"}, "notes": ["The indices and the reflectance, at normal incidence, hold well below the gap and above the vibrations, and the polarisability is by Clausius and Mossotti's relation. A single permittivity is a mean over directions, and the single index and the reflectance follow from the mean electronic permittivity. The principal indices are listed lowest first, and the birefringence is their spread.", "Tensors have x along a and y in the plane of a and b, and a Born tensor is that of the atom at its site's listed position, with a row for each direction of the field. An element's sites are numbered in the structure's order.", "The listed frequencies are harmonic, at Γ and transverse, with each degenerate set given once, and a negative one is imaginary. Stability away from Γ wasn't calculated.", "The values leave out spin–orbit coupling.", "The remaining notes are on the crystal's structure and ground state.", "The gap in r²SCAN is typically 20 to 30% too narrow, by our tests."], "caution": "The crystal's structure or ground state is in some doubt; see the notes after the results.", "structure": {"origin_choice": 2, "cell": {"a": 5.221, "c": 7.946}, "sites": [["W", "4c", 0.25, 0.25, 0.2141], ["O", "4c", 0.25, 0.25, 0.4952], ["O", "8f", 0.0442, 0.9558, 0.25]], "relaxed_in": "r²SCAN", "starting_structure": "a calculated one from the Materials Project"}, "values": {"static_permittivity": null, "electronic_permittivity": 5.9, "ionic_permittivity": null, "refractive_index": 2.43, "principal_refractive_indices": [2.082, 2.586, 2.586], "birefringence": 0.504, "reflectance_below_the_gap": 0.174, "electronic_polarisability_Å3_per_formula_unit": 8.02, "static_permittivity_tensor": null, "electronic_permittivity_tensor": [[6.69, 0, 0], [0, 6.69, 0], [0, 0, 4.33]], "born_charges_e": [{"site": "W", "mean": 9.46, "tensor": [[10.86, 1.49, 0], [-1.49, 10.86, 0], [0, 0, 6.66]]}, {"site": "O1", "mean": -2.31, "tensor": [[-1.12, 0.06, 0], [-0.06, -1.12, 0], [0, 0, -4.69]]}, {"site": "O2", "mean": -3.58, "tensor": [[-4.87, -3.2, 0.92], [-3.2, -4.87, 0.92], [0.33, 0.33, -0.98]]}], "infrared_active_frequencies_cm-1": [-128, 242, 299, 320, 342, 351, 590, 831, 1037], "permittivity_that_each_adds": null, "other_optical_frequencies_cm-1": [-106, 32, 97, 134, 162, 179, 214, 248, 250, 254, 257, 351, 377, 421, 475, 478, 573, 598, 616, 834, 882, 1037, 1077], "highest_polar_longitudinal_frequency_cm-1": 1039}, "measured": ["Measured on WO3 (P21/c): electronic permittivity 5 (300 K).", "Measured on WO3 (P21/c): refractive index 2.5 (single crystal, 298 K, mean of principal indices, modified Chaulnes method).", "Measured on WO3 (P21/c): refractive index 2.3.", "Measured on WO3 (P21/c): size of the birefringence 0.42 (single crystal, 298 K, maximum birefringence, modified Chaulnes method)."], "ground_state": {"method": "r²SCAN", "program": "dft", "energy_above_hull_meV_per_atom": 5, "magnetic_order": "none"}, "notes_on_the_results": {"notes": ["The static permittivity is too unsure to count as a result. A vibration at Γ is imaginary, at 128i cm⁻¹, so in r²SCAN the crystal would distort, unless zero-point motion or heat holds it. The ions' response holds only at a minimum. Moving the atoms along the vibration at 128i cm⁻¹ would lower the space group to Aea2 or Pna2_1, or further, depending on how its components are combined. From the electrons and the real vibrations alone, the static permittivity would be 15.5 in the plane of a and b and 8.45 along c, with a mean of 13.1.", "The lowest optical vibration's kinetic energy is 71% O and 29% W, and the highest one's 99% O.", "By site, the lowest vibration's kinetic energy is 60% O2, 29% W and 11% O1.", "The structure's symmetry forbids piezoelectricity.", "The remaining notes are on the crystal's structure and ground state.", "The crystal lies 5 meV per atom above another structure of this formula, a measured one (COD 2106293) in space group P-1."], "on_the_method": {"known_error": "In our tests against measurements, in r²SCAN, electronic permittivities over 5, in transition metals' compounds, were typically 16% too high (12 crystals)."}}, "run_times": {"this_property": ["r²SCAN DFPT Γ-point phonons, permittivity and Born charges with their ground state (16 atoms, 64 k-points, 240-point k-mesh for the field's response in a reduced basis): 5.3 min on 16 vCPUs (Intel Xeon)."]}}